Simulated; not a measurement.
{"step": "TiBr* + H* → Ti* + HBr*", "face": "TiSi(210)", "about": "Part of a network of reactions for the thermal atomic layer deposition of TiSi on itself. The slab was cut from the crystal at rev-vdW-DF2's lattice (a = 6.520, b = 3.632, c = 4.994 Å), and is 8.2 Å thick, with its lowest 56% of atoms held and Si outermost. In rev-vdW-DF2 it had the lowest surface energy of 38 endings of 9 low-index faces that aren't polar, each in its smallest cell, at chemical potentials midway between those of the film's equilibria with its two neighbouring solids. In rev-vdW-DF2's tests of this slab with Cl, CO and an adatom, a finer k-mesh than the energies' moved an energy of adsorption by up to 0.005 eV (0.3%), a wider cell (where the site was the same) by 0.006 eV (0.4%), and more held layers by 0.03 eV (1.6%), where the percentages are of those energies' mean size.", "method": "Plane-wave PAW DFT in our DFT code. rev-vdW-DF2 made the structures and vibrations, from starts that learned potentials proposed, and r²SCAN+rVV10, optB88-vdW and RPBE are single points on those structures. optB88-vdW is close kin to rev-vdW-DF2, so their agreement shows little, and RPBE has no dispersion, so it binds large fragments too weakly. A star marks what is adsorbed. Each fragment is alone in its cell on a clean face, where a film that grows is crowded and rough. Energies are electronic, with no zero-point energy unless they say so. The slab is Ti32Si32, with its lowest 36 atoms held, in a cell of 0.97 nm² by 25 Å, with a dipole correction. Its k-mesh is 2×2 shifted for structures and 3×3 shifted for energies, which are extrapolated from a Gaussian smearing of 0.2 eV. Each energy had a search for lower electronic states. rev-vdW-DF2's also tested for a magnet, and the other methods have spin only where it found one. Wavenumbers are with the slab held still, so by the reduced mass the stretch of a bond to one of its atoms is too low, by up to about half where that atom is much the lighter. Reactants and products are each at their lowest found, and apart, from runs that aren't among those timed here. Atoms count as bonded within 1.22 times the sum of their covalent radii plus 0.1 Å, and hollows of different stacking aren't told apart.", "search": "The learned potential PET-MAD began 36 scans and 80 guesses with the bonds half made, and refined the lowest. DFT tried 1 of the lowest paths, and a lower one may exist. Moves between sites and conformers are taken to be faster than the step. One calculator jumped between all these structures, which is the likely cause of any warning on its trajectory's energy.", "known_errors": ["Against 15 barriers of small molecules on Ru, Rh, Ir and NiAl, derived from measurements (three are those of functionals that match molecular beams, one of them RPBE), the mean absolute error was 0.41 eV (46% of the mean size) in rev-vdW-DF2, 0.50 (55%) in r²SCAN+rVV10, 0.35 (39%) in optB88-vdW and 0.16 (18%) in RPBE. On average rev-vdW-DF2 put the 7 from the gas 0.56 eV (77%) too low, the 5 splittings on the surface 0.29 eV (31%) too low and the 3 recombinations 0.28 eV (22%) too high. In rev-vdW-DF2, 29 differences between them of over 0.2 eV (0.87 on average) were 58% off, and 86% had the right sign. So rev-vdW-DF2 missed our pass mark (0.2 eV and 25%, with differences under 50% off and 85% right in sign). RPBE met it. Trends between faces are barely tested. No measured case had a halogen, a precursor or a large ligand, or was on Mo or a silicide.", "In all 26 whole reactions that were checked against tabulated enthalpies (of metal halides, carbonyls and RuO₄), all four methods put the way from the gaseous precursor to the film too far uphill, by a mean 1.6 to 1.9 eV a molecule (47% to 57% of the mean size). Their spread doesn't show this error, and how it's shared among the steps is unknown.", "A random 162 steps were searched again on PET-MAD alone, about three times as hard and from another seed. In rev-vdW-DF2 its top was over 0.1 eV lower (about 14% of a typical barrier) in 24, and that much higher in 11. Only 10 of the lower ones were converged saddles that lead to the products, and those were at most 0.5 eV lower.", "As a test of the program alone, VASP made r²SCAN+rVV10 single points on the same structures for 1099 steps of smaller fragments without spin. Its barriers differed from our DFT code's by a mean 0.004 eV (0.6% of their mean size), and by at most 0.03."], "outcome": "On the lowest proposed path DFT found no saddle, and its products relaxed straight back to the reactants. The path may rise further, so the barrier is a lower bound for it. The top is no stationary point: DFT relaxed it with its reacting coordinates held where PET-MAD's path was highest, and with springs on any other bond within the adsorbate that was about to part.", "top_above_the_reactants_eV": {"rev-vdW-DF2": 2.45, "r²SCAN+rVV10": 2.58, "optB88-vdW": 2.47, "RPBE": 2.35, "range": "0.23 eV, 9% of their mean size (0.13 eV without RPBE)"}, "reaction_energy_eV": {"rev-vdW-DF2": 2.31, "r²SCAN+rVV10": 2.46, "optB88-vdW": 2.33, "RPBE": 2.21, "range": "0.25 eV, 11% of their mean size (0.15 eV without RPBE)", "signs": "agree"}, "rates": {"about": "By transition-state theory, at kT/h over the highest in free energy of the top and the two sides, with no tunnelling, diffusion or count of equivalent paths. Where two fragments meet, a constant is per site, and is to be multiplied by both coverages. The adsorbate's atoms vibrate harmonically on a rigid slab, with imaginary modes and those under 50 cm⁻¹ raised to that, which understates the entropy of what is loosely bound.", "forward": {"rev-vdW-DF2_zero_point_change_to_the_top_eV": -0.05, "rev-vdW-DF2_prefactor_over_the_top_at_300_°C_per_s": "9.1e+13", "log10_rate_constant_per_s": {"r²SCAN+rVV10": [-13.0, -8.2, -4.8], "optB88-vdW": [-11.9, -7.3, -4.0], "RPBE": [-10.6, -6.2, -3.1], "range_without_RPBE": [1.4, 1.1, 0.9]}}, "backward": {"rev-vdW-DF2_zero_point_change_to_the_top_eV": -0.05, "rev-vdW-DF2_prefactor_over_the_top_at_300_°C_per_s": "1.5e+13", "log10_rate_constant_per_s": {"rev-vdW-DF2": [12.2, 12.4, 12.6], "r²SCAN+rVV10": [12.5, 12.7, 12.8], "optB88-vdW": [12.2, 12.4, 12.6], "RPBE": [12.3, 12.5, 12.6], "range": [0.3, 0.3, 0.2], "range_without_RPBE": [0.3, 0.3, 0.2]}}}, "in_rev-vdW-DF2": {"apart": {"TiBr*": "Ti to 2 Si and 3 Ti; Br to 1 Ti", "H*": "H to 1 Si and 2 Ti", "Ti*": "Ti to 3 Si and 2 Ti", "HBr*": "Br to 1 Ti"}, "along_the_path": {"before": {"eV_against_the_top_on_the_structures_mesh": -2.06, "parting_Ti1–Br2_Å": 2.48, "forming_Br2–H3_Å": 3.23, "bonded": "Ti to 2 Si and 3 Ti; Br to 1 Ti; H to 2 Ti"}, "top": {"eV_against_the_top_on_the_structures_mesh": 0.0, "parting_Ti1–Br2_Å": 4.58, "forming_Br2–H3_Å": 1.46, "bonded": "Ti to 3 Si and 2 Ti; Br to 1 Ti"}}, "at_the_top": {"bonds_to_the_slab_Å": {"Ti1–Ti(s)": [2.48, 2.75], "Ti1–Si(s)": [2.61, 2.75, 2.84], "Br2–Ti(s)": [2.89]}, "own_bonds_Å": {"Br2–H3": 1.46}, "bader_charge_e": 0.52, "bader_charges_e": {"Ti1": 0.71, "Br2": -0.26, "H3": 0.07}, "work_function_eV": {"clean": 4.59, "with_it": 3.95}, "d_band_centre_of_the_bonded_atoms_when_clean_eV": 1.03, "moment_of_the_cell_μB": 1.82, "largest_move_of_a_slab_atom_Å": 0.13, "wavenumbers_cm-1": "452i 147i 44 62 94 115 147 224 1984", "structure_Å": "Ti1 0.00 0.00 1.28; Br2 3.18 -3.05 2.51; H3 2.72 -3.90 1.41; Si(s) 1.54 -0.47 -0.77; Ti(s) -1.08 -0.49 -0.89; Ti(s) 0.95 1.96 -0.40; Si(s) 0.55 -2.49 0.04; Si(s) -1.64 1.88 0.12; Ti(s) 3.22 -2.48 -0.32"}}, "run_times": ["a search for a fragment's poses with the learned potential PET-MAD (66 atoms): 106 s on 16 vCPUs (AMD EPYC).", "a search for a step's saddles with the learned potential PET-MAD (67 atoms): 1,028 s on 16 vCPUs (AMD EPYC).", "rev-vdW-DF2 search for a saddle and its ends in our DFT code, with the learned potential PET-MAD choosing the steps (67 atoms): 909 s on 16 vCPUs (AMD EPYC).", "rev-vdW-DF2 relaxation of a slab in our DFT code (64 atoms): 52 s on 16 vCPUs (Intel Xeon).", "rev-vdW-DF2 single point on a slab in our DFT code, with a search for lower electronic states, 3 runs (64 to 67 atoms): 60 to 227 s each on 16 vCPUs (AMD EPYC, Intel Xeon).", "r²SCAN+rVV10 single point on a slab in our DFT code, with a search for lower electronic states, 2 runs (64 to 67 atoms): 346 to 609 s each on 16 vCPUs (Intel Xeon).", "optB88-vdW single point on a slab in our DFT code, with a search for lower electronic states, 2 runs (64 to 67 atoms): 72 to 181 s each on 16 vCPUs (AMD EPYC, Intel Xeon).", "RPBE single point on a slab in our DFT code, with a search for lower electronic states, 2 runs (64 to 67 atoms): 32 to 153 s each on 16 vCPUs (AMD EPYC, Intel Xeon).", "rev-vdW-DF2 force constants of an adsorbate by finite differences in our DFT code (67 atoms): 462 s on 16 vCPUs (Intel Xeon)."]}